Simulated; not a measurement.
{"formula": "C5H5AgN2O4", "space_group": "C2/c", "property": "electric field gradients and quadrupole couplings", "method": {"name": "r²SCAN+rVV10", "program": "dft", "known_error": "In our tests on 74 crystals, 83 quadrupole couplings of various elements lay typically 10% from the measured ones, and within 25% four times in five, though small ones can be far off."}, "notes": ["The gradients are for atoms at rest. Vzz is the tensor's principal value of largest size. A coupling is the size of eQVzz/h, for the isotope's tabulated quadrupole moment Q (Stone, IAEA, INDC(NDS)-0833, 2021). A site's number counts its element's sites in the structure's order.", "Our tests had no ²H, and no ¹⁴N in a molecule. Where water or a CH₃, NH₃ or NH₄ group turns, a measured coupling is an average, and can be far smaller.", "The remaining notes are on the crystal's structure and ground state.", "r²SCAN+rVV10 puts Cu's and Ag's filled d levels too high, so such a compound's gap is typically 0.6 to 1.1 eV too narrow, and can close."], "caution": "Some of these results are doubtful; see the notes after them.", "values": {"sites": {"Ag": {"Vzz_1e21_V_per_m2": -10.9, "asymmetry": 0.95}, "C1": {"Vzz_1e21_V_per_m2": 1.99, "asymmetry": 0.2}, "C2": {"Vzz_1e21_V_per_m2": 3.61, "asymmetry": 0.76}, "C3": {"Vzz_1e21_V_per_m2": -3.34, "asymmetry": 0.68}, "C4": {"Vzz_1e21_V_per_m2": 1.69, "asymmetry": 0.31}, "C5": {"Vzz_1e21_V_per_m2": -3.45, "asymmetry": 0.69}, "O1": {"Vzz_1e21_V_per_m2": -11.5, "asymmetry": 1.0, "isotope": "17O", "quadrupole_coupling_size_MHz": 7.1, "highest_NQR_line_MHz": 1.88}, "O2": {"Vzz_1e21_V_per_m2": 21.0, "asymmetry": 0.9, "isotope": "17O", "quadrupole_coupling_size_MHz": 13.0, "highest_NQR_line_MHz": 3.49}, "O3": {"Vzz_1e21_V_per_m2": 21.8, "asymmetry": 0.58, "isotope": "17O", "quadrupole_coupling_size_MHz": 13.5, "highest_NQR_line_MHz": 3.83}, "O4": {"Vzz_1e21_V_per_m2": 21.4, "asymmetry": 0.87, "isotope": "17O", "quadrupole_coupling_size_MHz": 13.2, "highest_NQR_line_MHz": 3.57}, "N1": {"Vzz_1e21_V_per_m2": 0.57, "asymmetry": 0.82, "Vzz_axis": "along c (towards a neighbouring O)", "isotope": "14N", "quadrupole_coupling_size_MHz": 0.283, "highest_NQR_line_MHz": 0.27}, "N2": {"Vzz_1e21_V_per_m2": -3.4, "asymmetry": 0.66, "Vzz_axis": "at 90° to the line to its nearest atom, an H", "isotope": "14N", "quadrupole_coupling_size_MHz": 1.68, "highest_NQR_line_MHz": 1.54}, "H1": {"Vzz_1e21_V_per_m2": 2.85, "asymmetry": 0.08, "isotope": "2H", "quadrupole_coupling_size_MHz": 0.197, "highest_NQR_line_MHz": 0.152}, "H2": {"Vzz_1e21_V_per_m2": 2.81, "asymmetry": 0.09, "isotope": "2H", "quadrupole_coupling_size_MHz": 0.194, "highest_NQR_line_MHz": 0.15}, "H3": {"Vzz_1e21_V_per_m2": 2.88, "asymmetry": 0.08, "isotope": "2H", "quadrupole_coupling_size_MHz": 0.199, "highest_NQR_line_MHz": 0.153}, "H4": {"Vzz_1e21_V_per_m2": 3.08, "asymmetry": 0.13, "isotope": "2H", "quadrupole_coupling_size_MHz": 0.213, "highest_NQR_line_MHz": 0.167}, "H5": {"Vzz_1e21_V_per_m2": 2.67, "asymmetry": 0.08, "isotope": "2H", "quadrupole_coupling_size_MHz": 0.185, "highest_NQR_line_MHz": 0.142}}}, "structure": {"cell": {"a": 18.781, "b": 3.485, "c": 21.28, "beta": 103.65}, "sites": [["Ag", "8f", 0.0599, 0.1289, 0.0507], ["C", "8f", 0.061, 0.6005, 0.8514], ["C", "8f", 0.086, 0.4786, 0.9166], ["C", "8f", 0.1043, 0.5549, 0.8088], ["C", "8f", 0.1574, 0.3156, 0.9341], ["C", "8f", 0.1982, 0.2766, 0.8892], ["O", "8f", 0.0461, 0.5131, 0.9577], ["O", "8f", 0.1006, 0.1036, 0.6792], ["O", "8f", 0.1509, 0.275, 0.6013], ["O", "8f", 0.2019, 0.4324, 0.7006], ["N", "8f", 0.1512, 0.2691, 0.6616], ["N", "8f", 0.1714, 0.3942, 0.8278], ["H", "8f", 0.0074, 0.2677, 0.3364], ["H", "8f", 0.0889, 0.3568, 0.2587], ["H", "8f", 0.1784, 0.2148, 0.9832], ["H", "8f", 0.201, 0.3579, 0.7936], ["H", "8f", 0.2521, 0.1463, 0.8991]], "relaxed_in": "r²SCAN+rVV10", "starting_structure": "a measured one from the Crystallography Open Database"}, "ground_state": {"method": "r²SCAN+rVV10", "program": "dft", "energy_above_hull_meV_per_atom": 442, "magnetic_order": "none"}, "notes_on_the_results": {"notes": ["By Löwdin's projections, N1's p orbital along the axis of Vzz holds 0.98 electrons, and the two across it 1.07 each on average; N2's p orbital along the axis of Vzz holds 1.45 electrons, and the two across it 1.26 each on average. These counts move charge from anions to cations, so they compare only between sites with like neighbours, and to about 0.03 electron. In our tests an imbalance of under 0.2 electron followed the gradient poorly.", "Where the asymmetry is near 1, Vzz's sign and axis say little.", "The remaining notes are on the crystal's structure and ground state.", "The crystal's relaxation moved far from the starting structure.", "Its volume ends 7% smaller than in the measured structure from which it began. The calculation leaves out thermal and zero-point expansion."]}, "run_times": {"this_property": ["r²SCAN+rVV10 single point with electric field gradients (68 atoms, 90 k-points): 40 s on 16 vCPUs (AMD EPYC).", "r²SCAN+rVV10 single point (68 atoms, 90 k-points): 57 s on 16 vCPUs (AMD EPYC).", "Together these used 26 vCPU-minutes."]}}